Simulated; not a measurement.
{"formula": "Sc3Ga2", "space_group": "I4/mcm", "property": "relaxed structure and formation energy", "method": {"name": "r²SCAN", "program": "dft", "known_error": "On alloys and other crystals with few anions or none in our tests, it missed measured formation enthalpies by 0.05 eV per atom and volumes by 1.5% on average. Its competing phases and elements may have used one too. Put on one zero, their energies agreed within 0.13 meV per atom in nine of ten, but about one magnetic run in fifty ended in another state."}, "notes": ["A learned potential took the relaxation's first steps, and DFT finished it. No distortion of lower symmetry was looked for, except any that an order of spins or orbitals brings, so the crystal may be unstable against one.", "The hull is built from a list of measured and predicted phases of these elements, in the same method. Most of those were relaxed by a learned potential and then loosely by DFT, which in a few left the potential's cell as it was.", "In our tests the cohesive energies of 22 transition metals missed by 0.4 eV per atom on average, and a compound carries its elements' errors in proportion.", "The states at the Fermi level are averaged over about 0.1 eV.", "A label such as Sc1 counts that element's sites, in the structure's order.", "The formation energy is relative to hcp Sc (ferromagnetic in r²SCAN, unlike the real metal; the moments lower that metal by about 40 meV per Sc atom) and α-Ga.", "Our list of phases has no other structure of this formula, so none was compared."], "caution": "Some of these results are doubtful; see the notes after them.", "structure": {"cell": {"a": 10.812, "c": 13.909}, "sites": [["Sc", "8g", 0, 0.5, 0.147], ["Sc", "8h", 0.1694, 0.6694, 0], ["Sc", "32m", 0.0664, 0.2037, 0.136], ["Ga", "4a", 0, 0, 0.25], ["Ga", "4c", 0, 0, 0], ["Ga", "8h", 0.3819, 0.8819, 0], ["Ga", "16l", 0.1769, 0.6769, 0.1997]], "relaxed_in": "r²SCAN", "before_relaxation": {"source": "a measured one from the Crystallography Open Database", "space_group": "I4/mcm", "cell": {"a": 10.767, "c": 14.045}, "sites": [["Sc", "8g", 0, 0.5, 0.142], ["Sc", "8h", 0.168, 0.668, 0], ["Sc", "32m", 0.064, 0.202, 0.137], ["Ga", "4a", 0, 0, 0.25], ["Ga", "4c", 0, 0, 0], ["Ga", "8h", 0.384, 0.884, 0], ["Ga", "16l", 0.176, 0.676, 0.2]]}}, "values": {"formation_energy_eV_per_atom": -0.643, "energy_above_hull_meV_per_atom": 0, "cohesive_energy_eV_per_atom": 4.2, "band_gap_eV": 0.0, "states_at_fermi_level_per_eV_per_atom": 0.33, "unenhanced_sommerfeld_coefficient_mJ_per_K2_per_mol_of_atoms": 0.77, "density_g_per_cm3": 4.48, "volume_Å3_per_atom": 20.32, "magnetic_order": "ferromagnetic", "kind_of_order_is_decided_in_this_method": false, "net_moment_μB_per_formula_unit": 0.26, "dimensions_of_bonding": 3, "is_polar": false, "nearest_neighbours_Å": {"Ga–Ga": 2.64, "Sc–Ga": 2.73}, "neighbours": {"Sc1": "6 Ga (2 at 2.73, 2 at 2.80 and 2 at 3.44 Å) and 7 Sc (1 at 2.86, 4 at 3.29 and 2 at 3.30 Å)", "Sc2": "5 Ga (2 at 2.78, 2 at 3.16 and 1 at 3.25 Å, the nearest two 175° apart) and 10 Sc (2 at 3.30, 4 at 3.45 and 4 at 3.46 Å)", "Sc3": "6 Ga at 2.76 to 3.06 Å and 7 Sc at 3.28 to 3.52 Å", "Ga1": "8 Sc at 2.81 Å [square antiprism]", "Ga2": "8 Sc at 2.99 Å [cube]", "Ga3": "9 Sc (6 at 2.73 to 2.76 and 3 at 3.16 to 3.25 Å)", "Ga4": "1 Ga at 2.64 Å and 9 Sc (8 at 2.78 to 3.06 and 1 at 3.44 Å)"}, "lowest_mixture_of_other_formulas": [{"formula": "Sc5Ga3", "space_group": "C2/m", "share_of_atoms": 0.8, "formation_energy_eV_per_atom": -0.596, "structure_is_from": "the Materials Project"}, {"formula": "ScGa", "space_group": "Cmcm", "share_of_atoms": 0.2, "formation_energy_eV_per_atom": -0.683, "structure_is_from": "the Materials Project"}], "energy_above_that_mixture_meV_per_atom": -29}, "measured": ["Measured at an unlisted temperature: a = 10.767 Å and c = 14.045 Å (Dopovidi Akademii Nauk Ukrains'koi RSR, Seriya A: Fiziko-Matematichni Ta Tekhnichni Nauki 49, 80, 1987; COD 1522457). The relaxed volume is 0.1% smaller. In the measured cell, the relaxed fractional coordinates put every atom within 0.07 Å of its measured place.", "Measured: volume 20.35 Å³/atom (diffraction)."], "notes_on_the_results": {"notes": ["The relaxed crystal is itself among the listed phases, one from the Materials Project, and the Materials Project or the COD lists a sample in its space group.", "The magnetic order is undecided, since a rougher run with opposed spins, which are slight within the atomic spheres, ended near or below parallel spins and wasn't followed up. DFT often gives a metal weak moments that the real one lacks, so this one's may not be real."]}, "run_times": {"relaxation_and_ground_state": ["The learned potential PET-MAD, first guess at the structure, which DFT may not use (40 atoms): 16 s on 4 vCPUs (AMD EPYC).", "r²SCAN single point, 13 runs: from 16 s (40 atoms, 75 k-points, light settings) to 3.8 min (80 atoms, 32 k-points, spin-polarised, light settings) on 16 vCPUs (AMD EPYC), summing to 17 min.", "r²SCAN relaxation, 2 runs (40 atoms, 75 k-points, 5 steps): 36 s and 72 s (spin-polarised) on 16 vCPUs (AMD EPYC).", "r²SCAN single point with band energies (40 atoms, 5×5×5 k-mesh, bands at 59 k-points, spin-polarised): 2.1 min on 16 vCPUs (AMD EPYC).", "Together these used 5.6 vCPU-hours."]}}